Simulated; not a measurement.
{"property": "capture of carriers at a defect's level", "host": "α-quartz SiO₂", "formula": "SiO2", "space_group": "P3_221", "defect": "C on a site of Si next to a vacancy of Si", "symbol": "C_Si–v_Si", "level": "(-2/-3)", "series": ["Capture at the levels of C_Si–v_Si in α-quartz SiO₂", "Capture at the (-2/-3) level of C_Si in α-quartz SiO₂, alone and with a neighbouring defect", "Capture at the (-2/-3) level of v_Si in α-quartz SiO₂, alone and with a neighbouring defect"], "method": "Every value is calculated by DFT, and not measured, in our plane-wave PAW DFT code. Each is under its method's name: the screened hybrid HSE06; DD-r²SCAN, which is r²SCAN with a share of 1/ε∞ = 0.417 of unscreened exact exchange; the middle-range hybrid HISS; or plain r²SCAN, whose gap is too narrow. The cell has 144 sites, on r²SCAN's lattice, with one mean-value k-point and smooth cutoffs centred on 510 eV (HSE06 and HISS) and 540 eV (DD-r²SCAN and r²SCAN). Each charge's start came from a search of many sites, shapes and spins in r²SCAN and HSE06, on an earlier build. HSE06 relaxed those starts. To find two states that a downhill path joins, one charge's structure is then given the other charge and relaxed. Each method relaxed both states at those spins, and followed each along the line through the minima, with closed shells kept unpolarised. Lower electronic states were searched for at both minima's structures, and not at the other points. The points take a looser SCF tolerance than the default, which moved a test's energy by under 0.2 meV. Where the carrier leaves its orbital on the defect, the difference of the two curves is extended as a straight line. Levels have Kumagai and Oba's correction (Phys. Rev. B 89, 195205), and count from that method's own band edges. The ions beyond the cell are added, as a second vibration that a point charge displaces, to the relaxation energies, Huang–Rhys factors, light, barriers and cross-sections. Cross-sections follow Alkauskas, Yan and Van de Walle (Phys. Rev. B 90, 075202), on each method's anharmonic curves. All take HSE06's electron–phonon coupling with the bands within 26 meV of the edge, uncorrected for the cell's charge, and a point charge's Sommerfeld factor at HSE06's harmonic mean mass. That analysis is by our own code. There is no spin–orbit coupling, dispersion term, vibrational entropy or narrowing of the gap by vibrations.", "lab_check": {"result": "This kind missed most of the marks that were set before it was compared with measurements. Only its levels passed. The figures are HSE06's, mostly for Si, Ge and GaN, and no gate oxide or silicon nitride was checked.", "levels": "Passed in HSE06 and DD-r²SCAN, and missed in the other two. 55 of 57 were found, and missed by 0.13 eV on average (10% of the gap), and by up to 0.67. DD-r²SCAN's missed by 0.13, HISS's by 0.18 and r²SCAN's by 0.28. Differences within a host missed by 0.14 eV, which is 90% of their mean size, though those over 0.2 eV had the right sign in 93% of pairs. The only three in oxides (Ga₂O₃ and ZnO) were all about 0.4 eV too shallow (34 to 71% of their depth). HSE06's gaps of GaN and AlN are 8% too narrow, and the other hybrids' 5 to 16% too wide. Oxides' gaps may be further off.", "relaxation_energies": "Missed. 20 were too large by 0.17 eV on average (53% of the measured mean), as an offset and not a factor, and the other hybrids' were larger still. In GaN about 0.07 eV of that comes from how the measured ones are defined. Changes within a host were good to 28%, and those over 0.1 eV had the right sign in 96% of pairs. Ten phonon energies were 37% too low, largely as they leave out the ions beyond the cell.", "light": "Missed. All 16 energies were too low, by 0.45 eV on average (17%; DD-r²SCAN's missed by 12% and HISS's by 11%) and by up to 1.3 in ZnO, though changes over 0.2 eV within a host all had the right sign. Ten widths in GaN were within 11% on average, but their order was unreliable.", "cross_sections": "Missed badly. 30 of 44 got a value. The 16 that release under three times their relaxation energy were off by a median factor of 10, and by up to 10⁵. The other 14 were off by a median factor of about 6,000, and by up to 10¹⁰ or more, nearly all too low, as were all 7 at attractive centres.", "barriers": "Missed. The cross-sections' own had a value for only 11, which missed by 0.02 eV on average, or as much as their size. Of the 16 classical barriers on the curves, 8 were under 0.1 eV, and the rest were 0.12 to 2.3 eV. So a high barrier or a small cross-section here doesn't show that the real capture is slow."}, "known_error": "A random sample, of 69 levels of 25 defects, was repeated in HSE06 in a cell about twice as large, at one k-point. In gaps over 2 eV the levels moved by 0.3% of the gap on average, the relaxation energies by 1.5% of their mean and the barriers by 5% of theirs. In narrower gaps those were 1.3%, 7% and 27%, the last mostly in a few cases. Cross-sections typically moved under twofold, but at worst by over 10⁵ (in Ge). By the later, fuller set of those repeats, about one in nine distances between the minima, and one in seven Huang–Rhys factors, moved by 10% or more. Searching 26 crossings in all coordinates changed their barriers by about 20% of their mean, and lowered 5 by over 0.1 eV. In a small cell, VASP's HSE06 repeated 172 sums of the two relaxation energies to 0.3% of their mean in the wider gaps, and to 0.5% in the narrower. In one more it ended in another electronic state, and was 55% higher. A barrier that rests on an extended curve is rough. Searching 61 defects again, with three times the random moves, found a lower state at 7 of their 183 stable charges (4%).", "definitions": "Q is the mass-weighted distance along the straight line from the higher charge's minimum (x = 0) to the lower's (x = 1). A charge's relaxation energy is its energy at the other's structure above its own minimum. Its phonon energy is from the cell's curvature along Q about that minimum, and its Huang–Rhys factor counts the phonons in its relaxation. A barrier on the curves is the least classical energy at which the two states meet, with the carrier at its band's edge. Tunnelling or a crossing off the line can make a real activation energy far lower, and a repulsive centre's field adds to it. Marcus's is (released − λ)²/4λ, for the mean relaxation energy λ, where the two are within twofold. A capture is inverted if it releases more than the final charge's relaxation energy. Light's energies are vertical ones, between the level and that band's edge. They're given where they lie in the gap and both charges keep the carrier on the defect, and don't show that it glows. A width is at half height, for a Gaussian. It takes one vibration along the line for all those in the cell, and so is narrower than they would give wherever soft and stiff ones both take part. A cross-section is for direct capture by many phonons alone, into one final structure, and is the coefficient over √(3kT/m), with the density-of-states mass. It leaves out capture through excited or hydrogen-like states, other vibrations, Auger capture and light, so a real one can be far larger. The carrier is taken to be in its band, though many oxides trap holes by themselves. A host's atom between the sites, with an empty site beside it, has sometimes just swung aside by about 1 Å, with its bonds whole. A small v is a vacancy.", "notes_with_values_in_HSE06_unless_they_name_another_method": ["Some of these results are doubtful; see the notes after them."], "band_gap_eV": {"HSE06": 7.82, "DD-r²SCAN": 10.58, "HISS": 8.97, "r²SCAN": 6.61}, "level_above_valence_band_eV": {"HSE06": 5.55, "DD-r²SCAN": 7.19, "HISS": 6.42, "r²SCAN": 4.37}, "distance_between_the_minima_u½Å": {"HSE06": 7.67, "DD-r²SCAN": 9.65, "HISS": 8.73, "r²SCAN": 8.35}, "longest_move_of_an_atom_Å": {"HSE06": 0.89, "DD-r²SCAN": 1.32, "HISS": 1.16, "r²SCAN": 1.01}, "part_of_each_relaxation_energy_from_ions_beyond_the_cell_eV": 0.33, "states": [{"charge": -2, "net_spin_μB": 0, "structure_in_HSE06": "One O lies between the sites, with 2 Si at 1.61 to 1.62 Å. One Si lies between the sites, with 4 O at 1.60 to 1.63 Å. One O lies between the sites, with 2 Si at 1.60 to 1.63 Å. One O lies between the sites, with 1 O at 1.44 Å and 1 Si at 1.68 Å. One O lies between the sites, with 2 Si at 1.58 to 1.81 Å. One C lies 0.76 Å from a 4-fold site of Si, with 3 O at 1.19 to 1.35 Å. One O lies between the sites, with 2 Si at 1.62 Å. A 4-fold site of Si is empty, 1.67 Å from the Si and 2.44 Å from the O. A 2-fold site of O is empty, 1.70 Å from the Si and 1.12 Å from the O. A 2-fold site of O is empty, 6.50 Å from the O, 2.69 Å from the Si and 1.58 Å from the O. A 2-fold site of O is empty, 1.73 Å from the O, 6.35 Å from the Si and 6.39 Å from the O. A 2-fold site of O is empty, 1.06 Å from the O. A 4-fold site of Si is empty, 5.69 Å from the O, 2.79 Å from the Si and 2.47 Å from the O. A 2-fold site of O is empty, 4.14 Å from the O, 4.19 Å from the Si and 3.90 Å from the O.", "relaxation_energy_eV": {"HSE06": 3.07, "DD-r²SCAN": 4.78, "HISS": 4.24, "r²SCAN": 2.17}, "phonon_energy_meV": {"HSE06": 39, "DD-r²SCAN": 40, "HISS": 39, "r²SCAN": 36}, "Huang_Rhys_factor": {"HSE06": 73.0, "DD-r²SCAN": 120.0, "HISS": 100.0, "r²SCAN": 54.0}}, {"charge": -3, "net_spin_μB": 1, "structure_in_HSE06": "One Si lies between the sites, with 4 O at 1.60 to 1.62 Å. One O lies between the sites, with 2 Si at 1.60 to 1.62 Å. One O lies between the sites, with 2 Si at 1.58 to 1.80 Å. One C lies 0.77 Å from a 4-fold site of Si, with 3 O at 1.20 to 1.34 Å. A 4-fold site of Si is empty, 1.63 Å from the Si, 2.39 Å from the O and 5.07 Å from the O. A 2-fold site of O is empty, 1.69 Å from the Si, 1.05 Å from the O and 3.65 Å from the O. A 2-fold site of O is empty, 2.73 Å from the Si, 1.63 Å from the O and 1.42 Å from the O. A 4-fold site of Si is empty, 2.83 Å from the Si, 2.52 Å from the O and 2.70 Å from the O.", "relaxation_is_a_rough_one_from_an_extended_curve_in": "HSE06 and r²SCAN", "relaxation_energy_eV": {"HSE06": 4.24, "DD-r²SCAN": 4.75, "HISS": 4.6, "r²SCAN": 3.99}, "phonon_energy_meV": {"HSE06": 19, "DD-r²SCAN": 19, "HISS": 18, "r²SCAN": 19}, "Huang_Rhys_factor": {"HSE06": 210.0, "DD-r²SCAN": 230.0, "HISS": 240.0, "r²SCAN": 200.0}}], "electron_capture": {"reaction": "C_Si–v_Si(-2) + e⁻ → C_Si–v_Si(-3)", "centre": "repulsive", "energy_released_eV": {"HSE06": 2.27, "DD-r²SCAN": 3.39, "HISS": 2.55, "r²SCAN": 2.23}, "Marcus's_barrier_eV": {"HSE06": 0.13, "DD-r²SCAN": 0.1, "HISS": 0.2, "r²SCAN": 0.06}, "absorbed_light_that_frees_the_carrier_eV": {"HSE06": 5.34, "DD-r²SCAN": 8.17, "HISS": 6.79, "r²SCAN": 4.41}, "doubts_on_the_cross_section": "A point charge overstates the repulsion of so heavy or weakly screened a carrier.", "direct_multiphonon_cross_section_at_300_K_cm²": {"HSE06": "under 1e-24", "r²SCAN": "under 1e-24"}, "in_HSE06": {"coupling_eV_per_u½Å": 0.026, "coupling_taken_at": "C_Si–v_Si(-3)", "Sommerfeld_factor_at_300_K": 1.3e-08}}, "hole_capture": {"reaction": "C_Si–v_Si(-3) + h⁺ → C_Si–v_Si(-2)", "centre": "attractive", "energy_released_eV": {"HSE06": 5.55, "DD-r²SCAN": 7.19, "HISS": 6.42, "r²SCAN": 4.37}, "barrier_on_the_curves_eV": {"HSE06": "not found, as the level stops moving", "DD-r²SCAN": "not found, as the level stops moving", "HISS": "not found, as the level stops moving", "r²SCAN": "not found, as the level stops moving"}, "Marcus's_barrier_eV": {"HSE06": 0.25, "DD-r²SCAN": 0.31, "HISS": 0.23, "r²SCAN": 0.14}, "emitted_light_eV": {"HSE06": 2.48, "DD-r²SCAN": 2.41, "HISS": 2.19, "r²SCAN": 2.2}, "no_cross_section": "The curves give none."}, "agreement_between_methods": {"the_level_lies": {"in the gap's upper half": "HSE06, DD-r²SCAN, HISS and r²SCAN"}, "the_electron's_capture_is": {"not inverted": "HSE06, DD-r²SCAN, HISS and r²SCAN"}, "the_hole's_capture_is": {"inverted": "HSE06, DD-r²SCAN, HISS and r²SCAN"}, "range_of_λ_among_the_hybrids_as_percent_of_its_mean": 26}, "atoms_in_HSE06": {"orbital_that_takes_the_carrier": "By Löwdin's projections at x = 0.5 and one k-point, which can make like atoms differ, it has 45% on O1 (mostly p) and 41% on O9 (mostly p), and 3% on the half of the atoms that is furthest from the defect.", "bonds_and_near_distances_that_change_most_Å_from_-2_to_-3": ["O9–O1 1.437 → 2.260", "O5–O6 4.451 → 4.337", "Si5–O9 1.686 → 1.575", "O11–O6 3.177 → 3.086", "Si3–O1 1.677 → 1.594", "O10–O6 3.531 → 3.484", "Si5–O14 1.597 → 1.640", "O15–Si5 1.609 → 1.642", "O13–Si5 1.624 → 1.654"], "columns": "atom | place at x = 0, in Å from the defect's middle | move to x = 1, in Å | moments at x = 0 and 1, in μB | Bader charges likewise", "about_those_places": "The cell is periodic, and some of these atoms lie nearer to each other, or to the defect's middle, by their images in the next cell than by these places."}, "curves_in_HSE06": {"columns": "x | Q in u½Å | the cell's energy in eV above its own minimum, of C_Si–v_Si(-2) | of C_Si–v_Si(-3). Brackets mark a point that the curve leaves out, as one charge's electrons are changing their state there or before it, and a dash one that wasn't obtained.", "points": ["-0.42 | -3.21 | 2.616 | –", "-0.32 | -2.45 | 1.423 | –", "-0.22 | -1.69 | 0.627 | –", "-0.13 | -0.99 | 0.197 | (4.205)", "0.00 | 0.00 | 0.000 | (3.830)", "0.12 | 0.96 | 0.143 | 2.708", "0.25 | 1.92 | 0.493 | 1.765", "0.38 | 2.88 | 0.950 | 1.090", "0.50 | 3.84 | 1.438 | 0.634", "0.62 | 4.80 | 1.861 | 0.334", "0.75 | 5.76 | 2.200 | 0.144", "0.88 | 6.71 | 2.482 | 0.036", "1.00 | 7.67 | 2.736 | 0.000", "1.25 | 9.58 | 3.273 | 0.165", "1.46 | 11.20 | 3.925 | 0.650", "1.65 | 12.64 | (4.817) | 1.439", "1.83 | 14.05 | – | 2.633"]}, "host_crystal": {"primitive_cell_Å": ["4.9192 0.0000 0.0000", "-2.4596 4.2602 0.0000", "0.0000 0.0000 5.4160"], "supercell_matrix": [[-2, 1, 0], [-2, -3, 0], [2, 1, 2]], "nearest_image_Å": 13, "means_over_directions_in_r²SCAN": {"optical_permittivity": 2.4, "static_permittivity": 4.5, "mean_longitudinal_optical_phonon_meV": 124}, "masses_of_one_band_and_valley_in_HSE06": {"electron": {"density_of_states": 0.49, "harmonic_mean": 0.49}, "hole": {"density_of_states": 4.2, "harmonic_mean": 3.0}}}, "notes_on_the_results": {"notes_with_values_in_HSE06_unless_they_name_another_method": ["At the other charge's structure C_Si–v_Si(-2) has a lower electronic state than the one whose values are given: by 0.95 eV in HSE06 (net spin 2 μB), 2.76 eV in DD-r²SCAN (net spin 0 μB), 1.81 eV in HISS (net spin 2 μB) and 0.67 eV in r²SCAN (net spin 2 μB).", "In HSE06, DD-r²SCAN, HISS and r²SCAN the charge correction of C_Si–v_Si(-2) is large or fits poorly, so the level is less sure.", "In HSE06, DD-r²SCAN, HISS and r²SCAN the charge correction of C_Si–v_Si(-3) is large or fits poorly, so the level is less sure.", "In HSE06, DD-r²SCAN, HISS and r²SCAN the level stops moving along the line before it reaches the valence band. An excited state, which an extended curve may follow, or other motions could still take it there, so this doesn't show that holes are captured slowly.", "In HSE06, DD-r²SCAN, HISS and r²SCAN an atom moves by over 0.6 Å, so one straight vibration describes the change only roughly.", "In DD-r²SCAN and HISS an atom ended over 0.25 Å from its start, so the values are for another structure than HSE06's.", "In HISS the carrier changes its orbital on the defect between the minima. The curves keep to one orbital, so barriers beyond that change are less sure.", "A level that involves a strongly relaxed state can depend on the cell. "]}, "run_times": ["HSE06 relaxation and search for lower electronic states in our DFT code, 3 runs (143 atoms): 17 to 30 s each on one H100.", "HSE06 in our DFT code: both charges' relaxations, the points of both curves, and the searches for lower electronic states (143 atoms): 271 s on one H100.", "HSE06 relaxation of the perfect supercell, and band edges in the primitive cell, in our DFT code (144 atoms): 15 s on one H200.", "HSE06 electron–phonon couplings with the band edges in our DFT code (143 atoms): 113 s on one H100.", "DD-r²SCAN in our DFT code: both charges' relaxations, the points of both curves, and the searches for lower electronic states (143 atoms): 344 s on one H100.", "DD-r²SCAN relaxation of the perfect supercell, and band edges in the primitive cell, in our DFT code (144 atoms): 14 s on one H200.", "HISS in our DFT code: both charges' relaxations, the points of both curves, and the searches for lower electronic states (143 atoms): 474 s on one H100.", "HISS relaxation of the perfect supercell, and band edges in the primitive cell, in our DFT code (144 atoms): 24 s on one H200.", "r²SCAN in our DFT code: both charges' relaxations, the points of both curves, and the searches for lower electronic states (143 atoms): 980 s on 32 vCPUs (Intel Xeon 6975P-C).", "r²SCAN relaxation of the perfect supercell, and band edges in the primitive cell, in our DFT code (144 atoms): 10 s on 32 vCPUs (AMD EPYC)."]}